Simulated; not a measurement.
{"material": "amorphous SiO₂/largely crystalline HfO₂ with an oxide layer of Gd, at 10.9×10¹⁴ cations/cm²", "family": "thinner and thicker dipole layers between amorphous silica and largely crystalline hafnia", "design": {"dopant": "Gd", "codopant": null, "share": 50, "cations": 12}, "added_cations_1e14_per_cm2": {"Gd": 10.88}, "method": "Learned potentials made this structure. NEP89 quenched the two films, and PET-MAD relaxed them, and then, with every mass set to 25 u, melted the middle of the stack at 5000 K, held it at 3200 K for 4.5 ps, cooled it to 1400 K in 9 ps and then to 100 K, and relaxed it. r²SCAN in VASP at 420 eV (PAW, Γ point, dipole correction) then relaxed it for up to 12 steps, towards 0.12 eV/Å. Atoms tagged 0 stayed where the potentials put them, and those tagged 2 moved as one body. A threshold shift is the vacuum step of a blank, which is the same stack with a layer of HfO₂, less this stack's. The learned potential is poor for open 4f shells, so it melted Y in place of Gd, and only the DFT relaxation tells the two apart. There Gd is trivalent, with its 4f electrons held in the core, so their levels are left out of the gap. Our DFT code has no PAW file of Eu, Gd or Yb with 4f in the core, so VASP calculated these cells. The undoped ones are our DFT code's. The blank's layer has as many cations as this one. What HSE06 adds to the blank is taken from a blank with eight. No cell was tested for whether bonds still join the silica to the hafnia.", "check_against_measurements": "At this dose the method failed its check. With La, Al and Y, mean shifts from the blank were 0.37 V off, where predicting no shift gives 0.29, though the three came out in the measured order. From the stack with no layer, which wasn't the check's zero, they were 0.20 V off. The measured values were interpolated or scaled from other doses, and the other elements and quantities are unchecked at this one. Measured with Gd alone, in other stacks: about −0.35 V from a cap of unknown dose, though +0.11 V without the gate's silicon overlayer (Caraveo-Frescas et al., Applied Physics Letters, 2012).", "limits": "There is no silicon channel, gate metal or fixed charge, and the layer was put at the interface by hand. The potentials have no explicit long-range electrostatics. PET-MAD's energies favour large dipoles more than r²SCAN's do, so it probably exaggerates differences between layers. The slab's free faces can set its gap. The melt's height is fixed by an assumed volume for each oxide, which the added thickness mostly repeats.", "note": "This is one small glass. Its step scatters from glass to glass by 0.6 to 1.2 V, depending on the layer, so only the mean of many is a prediction. A state's shares are of its weight inside VASP's PAW spheres, and another division would give other shares.", "zero_of_the_shifts": "The blank only adds HfO₂ to HfO₂, which should shift nothing, yet its vacuum step lies 0.41 ± 0.05 V from that of the stack with no layer, for an unknown cause. So the zero of these shifts is unsure by about that much, and those from the blank were mostly more negative than the measured ones.", "threshold_shift_of_all_cells_V": {"mean": -0.701, "standard_error": 0.078, "cells": 128, "mean_from_the_stack_with_no_layer": -0.291}, "r2SCAN": {"vacuum_step_hafnia_less_silica_eV": -1.364, "slab_gap_eV": 4.202, "highest_filled_state_shares": {"Si": 0.0, "O": 0.89, "Hf": 0.04, "Gd": 0.08}, "lowest_empty_state_shares": {"Si": 0.0, "O": 0.14, "Hf": 0.86, "Gd": 0.0}, "threshold_shift_V": -1.197, "largest_force_left_eV_per_angstrom": 0.096, "dopants": {"Gd": {"effective_coordination_number": 5.15, "oxygen_bond_angstrom": 2.283, "share_of_its_oxygens_on_Si": 0.4, "share_of_its_oxygens_on_Hf": 0.52}}, "Si_O_Si_bridges": 40, "oxygens_on_one_Si": 16, "O_O_bonds": 0}, "structure_from_the_learned_potentials": {"cell_angstrom": [10.5, 10.5, 30.0], "elements": "Si O O O O O Si Si Si O O Si O O O O Si O Si O O Si Si O O O Si O O Si O O Si Si O Si O Si O O Si Si Si O O O O O Si O O O O O O O O O Si O O O Si O Si O Si O O O Si O Hf Hf Hf O O O O O O O O O O O O Hf Hf Hf O O Hf Hf Hf O Hf Hf O Hf Hf O O O O O Hf O O O Hf Hf O Hf O O O Hf O Hf O O O O O O O O Hf O O O O O O Hf Hf Hf O Hf O O O O Gd O Gd O O O Gd O Gd O Gd O Gd Gd O Gd O O Gd Gd Gd O O O O Gd O O O O", "tags": "111000101110100101011000000101000111100011001001010100101011011010010101222211222112211111121122212121211122111121112212211112222212212122211122111111111111111111111111111111", "positions_angstrom": [[9.702, 6.511, 10.794], [8.817, 5.55, 9.794], [4.547, 1.895, 10.994], [1.648, 9.165, 5.494], [3.771, 7.743, 5.116], [7.476, 1.032, 5.757], [5.78, 3.757, 14.485], [8.667, 5.42, 8.17], [6.596, 0.954, 14.534], [3.344, 1.1, 13.356], [6.892, 2.568, 14.844], [5.131, 8.196, 5.903], [8.492, 9.81, 11.624], [7.151, 5.95, 8.05], [3.136, 3.356, 7.059], [9.967, 8.013, 10.215], [9.757, 3.975, 6.147], [10.281, 3.02, 10.704], [4.71, 3.02, 7.031], [6.444, 3.769, 10.729], [1.844, 4.111, 9.419], [0.182, 9.459, 6.11], [2.316, 7.725, 5.812], [6.136, 0.165, 7.779], [9.752, 8.157, 5.772], [8.655, 4.036, 7.336], [6.038, 0.501, 6.219], [7.984, 9.462, 9.109], [9.465, 2.635, 5.342], [0.953, 4.105, 10.835], [4.958, 1.707, 6.093], [1.26, 6.576, 5.393], [10.224, 6.617, 5.957], [1.214, 6.793, 14.616], [9.9, 2.888, 13.663], [5.758, 2.497, 10.036], [3.152, 8.543, 16.968], [5.891, 5.716, 7.061], [1.317, 1.88, 8.36], [0.708, 3.971, 6.864], [6.577, 10.306, 9.267], [0.754, 3.803, 13.806], [0.189, 0.71, 8.519], [9.818, 6.382, 7.529], [1.279, 10.186, 18.864], [0.458, 9.828, 7.686], [9.933, 0.17, 5.394], [6.879, 1.274, 9.97], [9.016, 1.282, 6.11], [0.723, 7.857, 13.454], [6.062, 6.858, 5.887], [10.23, 0.195, 10.006], [9.345, 1.273, 7.731], [4.539, 5.926, 7.952], [3.625, 7.665, 9.772], [2.402, 7.455, 7.422], [5.485, 9.499, 10.132], [9.585, 5.311, 5.219], [4.643, 1.676, 12.571], [0.557, 5.698, 10.992], [4.741, 8.423, 7.474], [6.725, 6.035, 17.09], [9.136, 9.41, 10.209], [5.104, 2.772, 8.575], [4.573, 8.378, 10.922], [5.697, 9.625, 5.396], [1.774, 3.389, 7.93], [1.577, 3.845, 12.376], [5.662, 4.224, 6.461], [4.818, 3.152, 13.307], [3.788, 7.325, 8.229], [5.572, 7.239, 11.494], [4.562, 4.527, 24.444], [8.062, 9.779, 24.463], [6.312, 1.862, 23.348], [8.062, 0.747, 23.07], [8.376, 7.543, 15.079], [6.301, 2.038, 21.262], [6.313, 8.485, 24.832], [4.563, 3.274, 22.86], [8.066, 8.528, 22.877], [6.319, 4.522, 20.96], [9.725, 9.967, 17.044], [6.31, 5.674, 24.877], [6.308, 0.428, 24.884], [6.059, 0.91, 12.973], [4.515, 4.848, 19.178], [4.524, 8.671, 20.701], [4.7, 9.863, 17.02], [2.873, 6.03, 19.45], [2.788, 9.929, 20.881], [4.562, 0.746, 23.062], [9.824, 6.323, 19.159], [1.222, 3.411, 20.784], [4.561, 9.781, 24.459], [1.061, 0.748, 23.063], [1.062, 4.528, 24.45], [7.96, 3.316, 20.773], [4.564, 8.526, 22.876], [6.228, 0.884, 19.457], [8.06, 4.526, 24.448], [2.792, 2.091, 21.172], [2.812, 0.431, 24.88], [3.587, 9.062, 11.977], [6.476, 9.857, 20.714], [6.335, 7.398, 21.197], [2.813, 7.117, 23.357], [9.808, 3.235, 24.823], [9.741, 5.504, 17.331], [9.692, 9.901, 20.494], [4.593, 3.549, 20.742], [1.049, 8.86, 20.636], [9.815, 8.487, 24.833], [8.122, 8.66, 20.81], [9.876, 2.477, 21.116], [1.484, 10.308, 15.447], [8.062, 6.002, 23.064], [9.811, 1.865, 23.352], [2.761, 7.411, 21.152], [9.813, 7.118, 23.358], [2.814, 5.675, 24.878], [6.649, 10.367, 17.747], [1.363, 2.396, 19.011], [8.199, 7.717, 18.973], [1.558, 3.135, 15.085], [2.813, 3.235, 24.815], [1.057, 3.275, 22.866], [9.813, 0.43, 24.884], [2.812, 1.864, 23.346], [8.061, 3.275, 22.863], [2.585, 5.536, 17.503], [9.812, 5.675, 24.878], [1.063, 6.0, 23.064], [9.833, 7.342, 21.16], [1.062, 8.525, 22.876], [1.214, 9.047, 17.028], [1.062, 9.782, 24.459], [6.312, 7.117, 23.356], [6.311, 3.233, 24.817], [2.885, 0.919, 19.357], [8.515, 4.973, 19.81], [2.845, 4.655, 21.018], [4.563, 6.0, 23.059], [2.812, 8.487, 24.83], [2.062, 9.722, 13.314], [0.64, 7.464, 15.99], [6.383, 6.02, 19.32], [3.288, 0.983, 17.265], [7.915, 1.989, 19.222], [2.802, 6.618, 14.666], [0.887, 4.066, 17.297], [8.742, 6.697, 12.094], [3.464, 2.102, 15.438], [5.269, 0.617, 15.425], [9.349, 1.513, 11.897], [5.64, 8.333, 16.21], [8.217, 5.529, 15.697], [10.104, 1.048, 15.305], [4.74, 4.009, 15.69], [4.242, 6.49, 16.328], [4.477, 7.375, 19.173], [0.83, 4.973, 19.525], [9.91, 1.045, 18.732], [7.728, 8.632, 16.862], [9.142, 8.647, 13.404], [10.014, 2.372, 16.979], [4.636, 2.124, 19.29], [0.015, 0.139, 13.14], [4.495, 10.06, 19.104], [6.786, 5.604, 11.775], [7.975, 0.11, 14.673], [1.018, 7.62, 19.001], [0.38, 5.326, 14.392], [6.639, 5.032, 13.982]]}, "structure_after_r2SCAN": {"cell_angstrom": [10.5, 10.5, 30.0], "elements": "Si O O O O O Si Si Si O O Si O O O O Si O Si O O Si Si O O O Si O O Si O O Si Si O Si O Si O O Si Si Si O O O O O Si O O O O O O O O O Si O O O Si O Si O Si O O O Si O Hf Hf Hf O O O O O O O O O O O O Hf Hf Hf O O Hf Hf Hf O Hf Hf O Hf Hf O O O O O Hf O O O Hf Hf O Hf O O O Hf O Hf O O O O O O O O Hf O O O O O O Hf Hf Hf O Hf O O O O Gd O Gd O O O Gd O Gd O Gd O Gd Gd O Gd O O Gd Gd Gd O O O O Gd O O O O", "tags": "111000101110100101011000000101000111100011001001010100101011011010010101222211222112211111121122212121211122111121112212211112222212212122211122111111111111111111111111111111", "positions_angstrom": [[9.824, 6.53, 10.751], [8.867, 5.583, 9.786], [4.733, 1.917, 10.97], [1.648, 9.165, 5.494], [3.771, 7.743, 5.116], [7.476, 1.032, 5.757], [6.079, 3.786, 14.456], [8.667, 5.42, 8.17], [6.901, 0.982, 14.475], [3.66, 1.117, 13.325], [7.188, 2.591, 14.801], [5.131, 8.196, 5.903], [8.571, 9.795, 11.604], [7.151, 5.95, 8.05], [3.136, 3.356, 7.059], [10.068, 8.038, 10.176], [9.757, 3.975, 6.147], [10.348, 3.063, 10.719], [4.71, 3.02, 7.031], [6.66, 3.738, 10.601], [1.914, 4.108, 9.394], [0.182, 9.459, 6.11], [2.316, 7.725, 5.812], [6.136, 0.165, 7.779], [9.752, 8.157, 5.772], [8.655, 4.036, 7.336], [6.038, 0.501, 6.219], [8.074, 9.447, 9.053], [9.465, 2.635, 5.342], [1.05, 4.122, 10.811], [4.958, 1.707, 6.093], [1.26, 6.576, 5.393], [10.224, 6.617, 5.957], [1.535, 6.814, 14.561], [10.088, 2.971, 13.66], [5.899, 2.495, 9.963], [3.526, 8.586, 16.853], [5.891, 5.716, 7.061], [1.317, 1.88, 8.36], [0.708, 3.971, 6.864], [6.668, 10.282, 9.231], [0.975, 3.835, 13.761], [0.189, 0.71, 8.519], [9.818, 6.382, 7.529], [1.698, 10.198, 18.822], [0.458, 9.828, 7.686], [9.933, 0.17, 5.394], [7.0, 1.255, 9.891], [9.016, 1.282, 6.11], [1.026, 7.853, 13.389], [6.062, 6.858, 5.887], [10.269, 0.215, 10.006], [9.345, 1.273, 7.731], [4.539, 5.926, 7.952], [3.67, 7.684, 9.771], [2.402, 7.455, 7.422], [5.622, 9.457, 10.093], [9.585, 5.311, 5.219], [4.933, 1.715, 12.542], [0.676, 5.714, 10.925], [4.741, 8.423, 7.474], [7.152, 6.074, 16.998], [9.21, 9.411, 10.193], [5.104, 2.772, 8.575], [4.713, 8.333, 10.882], [5.697, 9.625, 5.396], [1.774, 3.389, 7.93], [1.747, 3.876, 12.308], [5.662, 4.224, 6.461], [5.119, 3.191, 13.266], [3.788, 7.325, 8.229], [5.701, 7.164, 11.381], [4.993, 4.539, 24.337], [8.493, 9.791, 24.355], [6.742, 1.874, 23.24], [8.493, 0.759, 22.963], [8.751, 7.523, 15.026], [6.718, 2.035, 21.171], [6.744, 8.497, 24.724], [4.994, 3.286, 22.752], [8.496, 8.54, 22.77], [6.739, 4.503, 20.862], [10.128, 9.999, 17.002], [6.74, 5.686, 24.77], [6.739, 0.44, 24.776], [6.382, 0.984, 12.9], [4.92, 4.846, 19.099], [4.956, 8.676, 20.609], [5.093, 9.87, 16.96], [3.306, 6.032, 19.387], [3.218, 9.925, 20.813], [4.993, 0.758, 22.955], [10.25, 6.352, 19.116], [1.654, 3.431, 20.694], [4.992, 9.793, 24.352], [1.492, 0.76, 22.956], [1.492, 4.54, 24.343], [8.38, 3.326, 20.686], [4.995, 8.538, 22.769], [6.637, 0.907, 19.364], [8.491, 4.538, 24.341], [3.21, 2.098, 21.09], [3.242, 0.443, 24.773], [3.844, 9.042, 11.998], [6.926, 9.862, 20.585], [6.756, 7.42, 21.113], [3.244, 7.128, 23.25], [10.239, 3.247, 24.716], [10.134, 5.558, 17.292], [10.128, 9.898, 20.461], [5.011, 3.545, 20.648], [1.479, 8.868, 20.562], [10.246, 8.499, 24.726], [8.55, 8.679, 20.733], [10.306, 2.477, 20.999], [1.832, 10.398, 15.403], [8.493, 6.014, 22.957], [10.242, 1.877, 23.244], [3.186, 7.414, 21.057], [10.244, 7.13, 23.251], [3.244, 5.687, 24.77], [7.029, 10.422, 17.644], [1.811, 2.428, 18.93], [8.633, 7.729, 18.918], [1.824, 3.132, 14.981], [3.244, 3.247, 24.708], [1.488, 3.286, 22.758], [10.244, 0.442, 24.777], [3.243, 1.876, 23.239], [8.492, 3.287, 22.755], [2.99, 5.594, 17.454], [10.242, 5.687, 24.77], [1.494, 6.011, 22.956], [10.264, 7.351, 21.082], [1.493, 8.537, 22.769], [1.607, 9.094, 16.98], [1.493, 9.794, 24.351], [6.743, 7.129, 23.249], [6.741, 3.245, 24.71], [3.304, 0.913, 19.302], [8.969, 4.986, 19.774], [3.274, 4.651, 20.937], [4.994, 6.012, 22.952], [3.243, 8.499, 24.723], [2.295, 9.781, 13.25], [1.018, 7.534, 15.932], [6.812, 6.026, 19.233], [3.656, 0.937, 17.23], [8.295, 2.024, 19.138], [3.11, 6.555, 14.594], [1.28, 4.124, 17.209], [8.925, 6.703, 12.084], [3.736, 2.081, 15.4], [5.587, 0.604, 15.35], [9.386, 1.544, 11.931], [6.027, 8.368, 16.127], [8.631, 5.483, 15.598], [10.402, 1.086, 15.282], [5.042, 4.043, 15.656], [4.632, 6.502, 16.216], [4.886, 7.397, 19.08], [1.255, 5.013, 19.477], [10.326, 1.101, 18.723], [8.129, 8.61, 16.82], [9.421, 8.646, 13.341], [10.354, 2.437, 16.954], [5.041, 2.123, 19.205], [0.233, 0.19, 13.048], [4.915, 10.067, 19.047], [6.968, 5.569, 11.705], [8.283, 0.152, 14.597], [1.412, 7.663, 18.912], [0.658, 5.356, 14.388], [6.94, 5.047, 13.938]]}, "run_times": ["melt and quench of 2 cells with the learned potential PET-MAD, 64 runs (174 atoms): 2,160 to 6,438 s each on 4 vCPUs (AMD EPYC, Intel Xeon).", "r²SCAN relaxation in VASP, 128 runs (174 atoms): 1,332 to 7,507 s each on 16 vCPUs (AMD EPYC, Intel Xeon).", "HSE06 single point in VASP, 4 runs (174 atoms): 1,498 to 1,744 s each on 16 vCPUs (AMD EPYC)."]}